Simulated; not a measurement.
{"series": "Capture at the (+1/0) level of Os on a group-IV site, in several hosts", "what_changes": "the host", "about": "These values are gathered from the members' own records, and the series may have further members that aren't given here. A pair of members is compared in the methods that have both. The methods disagree on it if two put it in opposite orders, each by more than any stated margin, and it's otherwise too close to tell if one is within that margin. Signs are counted likewise. A percentage is null where the mean size is within the margin. Agreement between methods doesn't show that they're right.", "quantities": [{"quantity": "the level above the valence band, in eV", "methods_and_checks": ["DFT, in supercells of 120 to 224 sites, with the screened hybrid HSE06, r²SCAN with 1/ε∞ of exact exchange (DD-r²SCAN), the middle-range hybrid HISS and plain r²SCAN. Each has its own band edges and its own curves, along the line between the two charges' minima. A small v is a vacancy. HSE06's levels passed their lab check, missing 55 measured ones, mostly in Si, Ge and GaN, by 0.13 eV on average (10% of the gap), while HISS's and r²SCAN's failed it. HSE06's differences within a host missed by 0.14 eV, nearly their own mean size, its only three in oxides were about 0.4 eV too shallow, and no gate oxide or silicon nitride was checked."], "members": [{"member": "Os_Si in 4H-SiC", "note": "It lies on the quasi-cubic site of Si. Its own record has further notes.", "HSE06": 1.11, "DD-r²SCAN": 1.27, "HISS": 1.33, "r²SCAN": 0.83}, {"member": "Os_C in diamond", "note": "It's outside the gap in r²SCAN.", "HSE06": 0.42, "DD-r²SCAN": 0.54, "r²SCAN": -0.02}]}, {"quantity": "the mean of the two charges' relaxation energies, in eV", "methods_and_checks": ["DFT, in supercells of 120 to 224 sites, with the screened hybrid HSE06, r²SCAN with 1/ε∞ of exact exchange (DD-r²SCAN), the middle-range hybrid HISS and plain r²SCAN. Each has its own band edges and its own curves, along the line between the two charges' minima. A small v is a vacancy. These missed their lab check: 20 in HSE06, mostly in GaN, were too large by 0.17 eV on average (53% of their mean), as an offset and not a factor, though changes within a host were good to 28%."], "members": [{"member": "Os_Si in 4H-SiC", "note": "It lies on the quasi-cubic site of Si. Its own record has further notes.", "HSE06": 0.24, "DD-r²SCAN": 0.25, "HISS": 0.27, "r²SCAN": 0.23}, {"member": "Os_C in diamond", "HSE06": 0.05, "DD-r²SCAN": 0.05, "HISS": 0.05, "r²SCAN": 0.05}], "agreement": {"margin": 0.03, "all methods": {"on_each_member's_sign": {"agree": 2, "disagree": 0}, "on_each_pair's_order": {"agree": 1, "disagree": 0}}, "DD-r²SCAN against HSE06": {"on_each_member's_sign": {"agree": 2, "disagree": 0}, "on_each_pair's_order": {"agree": 1, "disagree": 0}, "mean_difference": 0.005, "mean_absolute_difference_as_percent_of_the_mean_size": 3.4, "mean_absolute_difference_in_changes_between_members_as_percent_of_their_mean_size": 5.3}, "HISS against HSE06": {"on_each_member's_sign": {"agree": 2, "disagree": 0}, "on_each_pair's_order": {"agree": 1, "disagree": 0}, "mean_difference": 0.015, "mean_absolute_difference_as_percent_of_the_mean_size": 10.3, "mean_absolute_difference_in_changes_between_members_as_percent_of_their_mean_size": 15.8}, "r²SCAN against HSE06": {"on_each_member's_sign": {"agree": 2, "disagree": 0}, "on_each_pair's_order": {"agree": 1, "disagree": 0}, "mean_difference": -0.005, "mean_absolute_difference_as_percent_of_the_mean_size": 3.4, "mean_absolute_difference_in_changes_between_members_as_percent_of_their_mean_size": 5.3}}}, {"quantity": "the classical barrier to capturing a hole, in eV, where the level is in the gap and the curves give one under 2.5", "methods_and_checks": ["DFT, in supercells of 120 to 224 sites, with the screened hybrid HSE06, r²SCAN with 1/ε∞ of exact exchange (DD-r²SCAN), the middle-range hybrid HISS and plain r²SCAN. Each has its own band edges and its own curves, along the line between the two charges' minima. A small v is a vacancy. These missed their lab check: half of 16 in HSE06 were 0.12 to 2.3 eV where the measured activation energy is under 0.09, so a high one doesn't show that the real capture is slow."], "members": [{"member": "Os_Si in 4H-SiC", "note": "It lies on the quasi-cubic site of Si. Its own record has further notes. HSE06's, DD-r²SCAN's, HISS's and r²SCAN's rest on an extended curve."}, {"member": "Os_C in diamond", "note": "HSE06's and DD-r²SCAN's rest on an extended curve."}]}]}